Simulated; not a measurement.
{"formula": "MnC12N4H8Se2Cl2", "space_group": "P-1", "property": "relaxed structure and formation energy", "method": {"name": "r²SCAN+rVV10", "program": "dft", "known_error": "On molecular and organic crystals with hydrogen in our tests, none with a Hubbard U, it put 14 formation energies 0.1 eV per atom below their measured enthalpies, and made volumes 5% too small, on average. Its competing phases and elements may have used one too. Put on one zero, their energies agreed within 0.13 meV per atom in nine of ten, but about one magnetic run in fifty ended in another state."}, "notes": ["The hull is built from a list of measured and predicted phases of these elements, in the same method. Most of those were relaxed by a learned potential and then loosely by DFT, which in a few left the potential's cell as it was.", "In our tests the cohesive energies of 22 transition metals missed by 0.4 eV per atom on average, and a compound carries its elements' errors in proportion.", "The formation energy leaves out zero-point energy, which matters with so much hydrogen.", "An organic compound can lie far above the hull and still keep, since its bonds change only over high barriers.", "A label such as C1 counts that element's sites, in the structure's order.", "Our list of phases has no other structure of this formula, so none was compared.", "Its gap is called direct or indirect in the zone of the magnetic cell, which is twice as large as the crystal's primitive cell and folds its bands.", "Without a U, the gap in r²SCAN+rVV10 of a compound with moments on an open d shell can be several times too narrow.", "r²SCAN+rVV10 can choose the wrong magnetic order, or give one to a crystal that really has none."], "structure": {"cell": {"a": 3.693, "b": 9.228, "c": 10.59, "alpha": 79.65, "beta": 82.22, "gamma": 82.74}, "sites": [["Mn", "1a", 0, 0, 0], ["C", "2i", 0.0635, 0.5066, 0.6842], ["C", "2i", 0.0593, 0.3545, 0.1363], ["C", "2i", 0.0739, 0.4803, 0.1858], ["C", "2i", 0.0934, 0.7675, 0.7821], ["C", "2i", 0.2078, 0.6217, 0.6015], ["C", "2i", 0.2217, 0.7556, 0.6482], ["N", "2i", 0.1335, 0.8967, 0.8161], ["N", "2i", 0.3535, 0.8744, 0.5759], ["H", "2i", 0.0519, 0.4023, 0.652], ["H", "2i", 0.1672, 0.3452, 0.0377], ["H", "2i", 0.195, 0.5737, 0.1255], ["H", "2i", 0.3136, 0.6145, 0.502], ["Se", "2i", 0.3326, 0.0133, 0.6742], ["Cl", "2i", 0.4911, 0.1687, 0.8959]], "relaxed_in": "r²SCAN+rVV10", "before_relaxation": {"source": "a measured one from the Crystallography Open Database", "space_group": "P-1", "cell": {"a": 3.72, "b": 9.278, "c": 10.769, "alpha": 80.06, "beta": 81.25, "gamma": 83.35}, "sites": [["Mn", "1a", 0, 0, 0], ["C", "2i", 0.0537, 0.5087, 0.6859], ["C", "2i", 0.059, 0.3543, 0.1364], ["C", "2i", 0.0775, 0.4782, 0.1851], ["C", "2i", 0.0927, 0.7679, 0.782], ["C", "2i", 0.1955, 0.6212, 0.6042], ["C", "2i", 0.2168, 0.7556, 0.6494], ["N", "2i", 0.1393, 0.8957, 0.8152], ["N", "2i", 0.3509, 0.873, 0.5774], ["H", "2i", 0.0412, 0.4205, 0.6574], ["H", "2i", 0.1438, 0.3492, 0.0513], ["H", "2i", 0.1798, 0.5575, 0.1322], ["H", "2i", 0.2783, 0.6117, 0.5199], ["Se", "2i", 0.339, 0.0106, 0.6751], ["Cl", "2i", 0.4989, 0.1662, 0.8977]]}}, "values": {"formation_energy_eV_per_atom": -0.064, "energy_above_hull_meV_per_atom": 302, "cohesive_energy_eV_per_atom": 4.96, "band_gap_eV": 1.49, "gap_is_direct": true, "least_direct_gap_eV": 1.49, "density_g_per_cm3": 2.34, "volume_Å3_per_atom": 12.06, "magnetic_order": "antiferromagnetic", "kind_of_order_is_decided_in_this_method": true, "net_moment_μB_per_formula_unit": 0.0, "dimensions_of_bonding": 1, "is_polar": false, "nearest_neighbours_Å": {"C–H": 1.08, "C–N": 1.33, "N–Se": 1.78, "Mn–N": 2.29, "H–Cl": 2.5}, "neighbours": {"Mn": "2 N at 2.29 Å (180° apart) and 4 Cl (2 at 2.53 and 2 at 2.55 Å) [MnN₂Cl₄ octahedron, angles 85 to 95°]", "C1, C2, C3 and C5": "1 H at 1.08 Å and 2 C at 1.36 to 1.42 Å (C–C–C 119 to 122°)", "C4 and C6": "1 N at 1.33 to 1.34 Å and 2 C at 1.42 to 1.45 Å", "N1": "1 C at 1.34 Å, 1 Se at 1.81 Å (C–N–Se 108°) and 1 Mn at 2.29 Å", "N2": "1 C at 1.33 Å and 1 Se at 1.78 Å (C–N–Se 108°)", "H1, H2, H3 and H4": "1 C at 1.08 Å", "Se": "2 N at 1.78 and 1.81 Å (93° apart)", "Cl": "1 H at 2.50 Å (bonded to another atom) and 2 Mn at 2.53 and 2.55 Å (Mn–Cl–Mn 93°)"}, "shortest_distances_of_other_pairs_Å": {"Mn–Mn": 3.69}, "lowest_mixture_of_other_formulas": [{"formula": "NH4Cl", "space_group": "P-43m", "share_of_atoms": 0.414, "formation_energy_eV_per_atom": -0.706, "structure_is_from": "the Materials Project"}, {"formula": "C", "share_of_atoms": 0.414}, {"formula": "MnSe2", "space_group": "P-3m1", "share_of_atoms": 0.103, "formation_energy_eV_per_atom": -0.685, "structure_is_by_analogy": true}, {"formula": "N2", "space_group": "P4_2/mnm", "share_of_atoms": 0.069, "formation_energy_eV_per_atom": -0.047, "structure_is_from": "the Materials Project"}], "energy_above_that_mixture_meV_per_atom": 302}, "measured": ["Measured at 100 K: a = 3.720 Å, b = 9.278 Å, c = 10.769 Å, α = 80.06°, β = 81.25° and γ = 83.35° (Lee et al., CrystEngComm, 2013; COD 7214584). The relaxed volume is 2.9% smaller. In the measured cell, the relaxed fractional coordinates put every atom but H within 0.06 Å of its measured place, and every H within 0.22 Å. A measured place of H is often rough, above all where it was found with X-rays, which hardly see H and put it too near the atom that it is bonded to.", "Measured: volume 12.43 Å³/atom (100 K, diffraction)."], "notes_on_the_results": {"notes": ["DFT reaches this structure both by itself and after a learned potential has taken the relaxation's first steps. No distortion of lower symmetry was looked for, except any that an order of spins or orbitals brings, so the crystal may be unstable against one.", "Through its 2 N and 4 Cl, Mn shares edges with 2 Mn. That count leaves out C and Se.", "The strongest bonds, judged by their lengths, form chains, and the shortest contact between those is H–H at 2.29 Å. Between atoms other than H it is N–Se at 2.81 Å.", "The formation energy is relative to antiferromagnetic δ-Mn (lower in r²SCAN+rVV10 than its usual form), graphite, N₂ molecules, H₂ molecules, trigonal Se and Cl₂ molecules.", "The MnSe₂ in the mixture lies 50 meV per atom below a measured form, which is in space group Pa-3 (COD 1010097)."]}, "run_times": {"relaxation_and_ground_state": ["The learned potential PET-OMat, first guess at the structure, which DFT may not use (29 atoms): 17 s on 4 vCPUs (AMD EPYC).", "r²SCAN+rVV10 single point, 18 runs (spin-polarised): from 8 s (29 atoms, 24 k-points, light settings) to 42 s (29 atoms, 120 k-points) on 16 vCPUs (AMD EPYC), summing to 4.7 min.", "r²SCAN+rVV10 relaxation, 6 runs (spin-polarised): from 14 s (29 atoms, 24 k-points, 2 steps) to 2.5 min (29 atoms, 108 k-points, 16 steps) on 16 vCPUs (AMD EPYC), summing to 5.5 min.", "r²SCAN+rVV10 single point with band energies, 3 runs (58 atoms, 60 k-points, spin-polarised): from 66 s (bands at 46 k-points) to 95 s (bands at 30 k-points) on 16 vCPUs (AMD EPYC), summing to 4.1 min.", "Together these used 3.8 vCPU-hours."]}}